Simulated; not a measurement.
{"material": "an amorphous solid of 10.0% Ga, 15.0% Ge, 75.0% Se by atoms", "nominal_atomic_percent": {"Ga": 10.0, "Ge": 15.0, "Se": 75.0}, "how_its_cells_were_made": "A learned potential (a NEP) cooled 6 melts of about 100 atoms (starting temperature 1200 K) at 0.7 K/ps, under 0.3 GPa, and another, PET-MAD, annealed them. VASP, in r²SCAN+rVV10 without spin, then relaxed each glass's atoms and volume at 0 K. The melts were cooled under a load, which was chosen to bring six trial glasses near their measured densities. So fast a quench leaves more disorder than a real glass has, and the composition may really crystallise or unmix.", "cell": "Number 6 of 6. One cell's values scatter about the glass's.", "atoms_in_the_cell": {"Ga": 10, "Ge": 15, "Se": 75}, "structure": {"method": "A learned potential's quench, last relaxed in r²SCAN+rVV10 by our DFT code.", "cubic_cell_side_angstrom": 14.426, "positions_angstrom": {"Ga": [[13.82, 7.34, 4.61], [12.18, 13.4, 7.95], [13.07, 4.33, 4.54], [4.98, 2.72, 4.4], [8.17, 2.29, 4.27], [1.89, 13.04, 4.38], [7.18, 14.16, 3.08], [12.84, 4.2, 8.4], [10.71, 12.97, 11.15], [6.18, 3.96, 11.3]], "Ge": [[0.77, 14.25, 0.59], [3.99, 0.4, 2.05], [8.9, 4.21, 13.51], [12.04, 3.58, 1.03], [2.6, 13.01, 8.2], [5.1, 9.25, 12.13], [11.65, 9.91, 3.94], [10.37, 4.44, 10.41], [3.77, 1.58, 10.05], [7.72, 12.5, 12.61], [0.97, 5.71, 1.53], [3.64, 9.73, 8.53], [4.62, 3.64, 8.06], [13.94, 12.03, 2.44], [3.52, 7.01, 0.2]], "Se": [[4.33, 10.59, 6.4], [1.36, 14.16, 6.5], [4.0, 12.88, 3.34], [6.7, 5.04, 13.39], [10.94, 12.57, 13.52], [0.18, 14.34, 2.94], [2.99, 2.17, 3.23], [13.2, 8.64, 2.69], [13.67, 2.82, 6.57], [5.39, 12.8, 12.47], [12.17, 2.93, 10.27], [12.73, 13.83, 10.19], [12.11, 10.11, 6.29], [10.95, 10.85, 9.69], [14.21, 8.39, 11.29], [9.72, 4.14, 1.29], [10.81, 5.83, 8.5], [9.2, 3.74, 5.85], [8.99, 2.01, 12.51], [0.02, 6.11, 10.92], [9.72, 12.92, 5.52], [9.03, 9.4, 1.64], [12.14, 1.77, 13.92], [12.16, 8.85, 14.15], [7.26, 5.85, 3.62], [5.51, 10.07, 9.94], [8.46, 13.58, 10.64], [11.9, 1.13, 6.32], [2.48, 3.31, 9.06], [5.32, 7.09, 3.41], [9.44, 0.56, 3.24], [0.52, 8.61, 6.27], [7.3, 11.76, 3.14], [4.82, 12.7, 7.39], [11.95, 8.86, 11.76], [1.64, 10.95, 8.93], [2.5, 14.05, 10.33], [6.17, 0.82, 1.22], [8.79, 8.84, 7.6], [11.85, 6.17, 5.28], [11.6, 11.96, 2.77], [9.53, 8.83, 3.85], [0.85, 5.37, 3.94], [3.63, 7.39, 12.25], [3.22, 7.41, 8.32], [8.39, 2.93, 10.41], [2.67, 7.66, 6.05], [0.04, 1.7, 13.78], [9.93, 2.05, 7.26], [8.55, 6.59, 7.87], [12.41, 2.61, 3.12], [7.62, 11.78, 5.42], [5.47, 1.43, 8.39], [4.79, 2.2, 12.08], [6.68, 3.66, 2.76], [8.66, 10.29, 12.97], [4.59, 10.99, 13.7], [8.96, 13.59, 14.35], [1.6, 7.99, 1.24], [5.77, 5.26, 9.36], [7.24, 8.36, 12.64], [10.24, 7.75, 0.47], [10.3, 5.74, 12.34], [14.39, 12.09, 0.09], [13.36, 5.45, 0.33], [8.93, 9.64, 9.85], [0.91, 10.89, 3.9], [9.83, 12.7, 7.86], [5.53, 7.86, 1.17], [2.93, 4.73, 0.58], [14.39, 5.98, 8.56], [13.46, 12.1, 6.41], [2.99, 0.07, 14.36], [6.38, 0.88, 5.18], [4.55, 4.52, 5.9]]}}, "density": {"method": "The volume that VASP's r²SCAN+rVV10 gave after the learned potential's quench.", "known_error": "It was about 4% under the measured density in 32 chalcogenide glasses and films.", "g_per_cm3": 4.26}, "thermal_conductivity": {"method": "Calculated by the harmonic theory of Allen and Feldman, in r²SCAN+rVV10 without spin, by our plane-wave PAW DFT code. That relaxed the cell's atoms again at its volume, to 0.003 eV/Å, and found its force constants by perturbation theory, at 420 eV and Γ. They were interpolated to 4×4×4 wavevectors. The long-ranged forces of the Born charges are left out in this cell, where the filled and empty levels at that k-point, which may be a defect's, lie within 0.5 eV, and the levels there are smeared by 0.05 eV. A mode's diffusivity sums its couplings to the others by the heat flux, and we gave that sum's delta function a Gaussian's standard deviation of 0.38 meV, which is four spacings of the lower half of the modes. The modes have Bose–Einstein statistics, and the structure is frozen at every temperature. Anharmonicity, the long free paths of sound waves, any electrons' heat and a film's interfaces are left out.", "known_error": "It usually reads low, and it failed its check on changes. For about 35 chalcogenide glasses and films at room temperature, it gave a median of about 0.75 of the measured value, and 0.6 to 1.15 for eight in ten. Most bulk selenides read about 0.7, as did Ge₂Sb₂Te₅, the best-measured film, while one laboratory's films and two Te-rich glasses mostly read high. It followed the changes among bulk Ge–Ga–Se glasses, but among like tellurides it did worse than assuming none. Other temperatures are unchecked, and many such glasses soften or crystallise below 600 K.", "cautions": ["Some of these results are doubtful; see the notes after them."], "at_300_k_w_per_m_k": 0.143, "along_x_y_and_z_at_300_k_w_per_m_k": [0.137, 0.138, 0.153], "by_temperature_w_per_m_k": {"100 K": 0.129, "150 K": 0.137, "200 K": 0.14, "250 K": 0.142, "300 K": 0.143, "400 K": 0.144, "500 K": 0.144, "600 K": 0.144}, "notes_on_the_results": {"cautions": ["In this cell, some interpolated modes away from Γ are imaginary, and are left out."]}}, "run_times": ["r²SCAN+rVV10 relaxation, perturbation theory and Allen–Feldman sums in our DFT code (100 atoms): 3,128 s on 16 vCPUs (AMD EPYC)."]}